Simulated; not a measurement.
{"formula": "LiEuPSe4", "space_group": "Ama2", "property": "a lanthanide's 4f levels, the gap with them, and whether a valence holds", "method": {"name": "r²SCAN+U on the 4f shell, starting from the crystal as relaxed in r²SCAN+rVV10", "program": "our DFT code", "settings": {"U": 5, "valence": 2}, "run_in": "r²SCAN+U, with Eu²⁺ and U = 5 eV", "in_general": "The crystal is recalculated, unmoved, with U on the 4f electrons, their spins usually parallel, without spin–orbit coupling or multiplets. Gaps are mostly too narrow: at U = 5 eV, EuO gets 0.3 eV in its measured cell, against 0.9 measured (Steeneken, arXiv:1203.6771), and less if relaxed without U. Trivalent ions' 4f levels lie too low against anions' states (empty ones by 1.5–2.5 eV in four oxides), widening Ce³⁺'s gaps. Our DFT code or VASP gives the states and their weights on the 4f shell, and our own scripts steer the shell to its valence and read the levels from those weights.", "caveats": ["The U of 5 eV was chosen here among published values, partly by the measured gaps of the lanthanides' sesquioxides, which may have included this crystal.", "With a divalent lanthanide this gap also depends on the program, since VASP's gaps at the same U were 0.3 to 0.7 eV narrower in tests."]}, "notes": ["4f levels: our DFT code calculated the crystal again in r²SCAN+U, with U − J = 5 eV on Eu's 4f electrons, which are in the valence, without spin–orbit coupling and without moving an atom. It started Eu as Eu²⁺, 4f⁷, with all 4f spins parallel."], "structure": {"cell": {"a": 9.756, "b": 9.84, "c": 7.331}, "sites": [["Li", "4a", 0, 0, 0], ["Eu", "4a", 0, 0, 0.4737], ["P", "4b", 0.25, 0.2097, 0.9842], ["Se", "4b", 0.25, 0.0231, 0.1605], ["Se", "4b", 0.25, 0.3909, 0.1619], ["Se", "8c", 0.0594, 0.209, 0.8175]], "relaxed_in": "r²SCAN+rVV10", "starting_structure": "a calculated one from the Materials Project"}, "values": {"band_gap_with_the_4f_electrons_by_r²SCAN+U_in_eV": 1.18, "position_of_the_highest_filled_4f_level_by_r²SCAN+U_in_eV": -0.4, "position_of_the_lowest_empty_4f_level_by_r²SCAN+U_in_eV": 9.9, "whether_the_4f_shell_keeps_its_valence_in_r²SCAN+U": true}, "notes_on_the_results": {"notes": ["The shell keeps that count.", "The highest filled 4f level is centred 0.4 eV below the top of the filled states that are less than half 4f, and the lowest empty one 9.9 eV above that top. The top of the valence band mixes 4f with other states, so the level from which these heights are measured can jump by over 1 eV between like crystals, whose heights shouldn't be compared.", "Band gap with the 4f electrons: 1.18 eV, from states that are 38% 4f to states that are 2% 4f.", "The spin moment on Eu is 6.91 μB, and the net spin moment 7.00 μB per formula unit."]}, "run_times": {"this_calculation": ["Our DFT code, r²SCAN+U ground state and band edges (14 atoms, 18 k-points, spin-polarised): 48 s on 16 vCPUs (AMD EPYC)."]}}